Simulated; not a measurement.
{"title": "Te in place of As, by its depth in GaAs(111)B-2×2", "sort": "surface segregation", "process": "epitaxy on GaAs from the vapour, or its doping, pretreatment or contamination", "equation": "Te (deep) + As (shallow) → Te (shallow) + As (deep)", "surface": "GaAs(111)B-2×2: one As trimer and one rest atom in each 2×2 unit. It is clean.", "series": [{"series": "surface segregation, as the dopant changes (its sublattice: anion sites; crystal: GaAs; face: (111)B-2×2; cover: none)", "what_changes": "the dopant", "here": "Te"}, {"series": "surface segregation, as the face changes (dopant: Te; its sublattice: anion sites; crystal: GaAs; cover: none)", "what_changes": "the face", "here": "(111)B-2×2"}], "method": {"slab": "The slab has 10 atomic layers, and was built at the bulk's r²SCAN+rVV10 lattice constants. Its lowest two layers are held, as is the underside's ending of H on three dangling bonds in four and AsH₃ on the fourth. The top's reconstruction and cover were chosen, and weren't tested against others. The dopant was relaxed from the lattice's sites, and from those with four neighbours in the lattice also with one bond stretched. No other form, such as an interstitial, was searched for. For this record DFT relaxed all but the 45 held atoms of the slab's 150 (Ga₆₀As₇₁H₁₈Te), in a periodic cell of 13.83 by 13.83 Å at 60° (1.66 nm²) that is 32.5 Å high.", "dft": "Plane-wave PAW DFT in our DFT code, with a cutoff of 510 eV (around which the plane waves fade out), a 2×2 mesh of k-points shifted from Γ by 0.5 and 0.5 of a step, Gaussian smearing of 0.02 eV and a dipole correction. Structures were converged on r²SCAN+rVV10's own forces, to 0.03 eV/Å unless a doubt says otherwise, by our optimiser, in which a learned potential only chooses the next point. Each energy is then a single point with a search for lower electronic states, magnetic ones included. The values in HSE06-D3(BJ), rev-vdW-DF2 and RPBE are such single points on r²SCAN+rVV10's structures, and not those methods' own minima or saddles. RPBE has no dispersion term, so can put a state that dispersion binds, as it does a large adsorbed molecule, far too high. The values on a finer k-mesh are single points on the same structures.", "search": "Each slab was relaxed by DFT from the built lattice, with no search for rebuilt forms, so a lower form may exist.", "warnings": "The optimiser's points go through the program's interface for dynamics, which can warn of a trajectory's energy whenever the search jumps to an unrelated structure. A real change of electronic state at a given structure shows against its single point, and is then listed as a doubt."}, "known_errors": ["This sort of step missed our check against measurements. Against 6 measured segregation enthalpies on Si(001) and Ge(001), r²SCAN+rVV10 was off by 0.29 eV on average (53% of their mean size), and too low in 4. On the same structures the error was 0.30 eV (53%) in HSE06-D3(BJ), 0.26 eV (47%) in rev-vdW-DF2, 0.28 eV (51%) in RPBE. Of 9 differences over 0.3 eV between those cases, r²SCAN+rVV10 had the right sign in 8, and was off by 0.39 eV (72%) on average. The references are all one laboratory's, from growth that may not have reached equilibrium, and no compound was checked.", "On our structures, mostly of non-metals, VASP's single points repeated 133 of r²SCAN+rVV10's barriers to 0.008 eV on average (1% of their mean size), and 159 reaction energies to 0.012 eV (1%). A finer k-mesh moved such values by under 0.01 eV on average (under 1%), and by 0.17 eV at most.", "Segregation energies can depend more on the k-mesh than that average, where the dopant gives a carrier. A dopant can also give its carrier to the surface's own states, and its energy then needn't have levelled off by the deep reference's layer.", "Energies are electronic ones, extrapolated to no smearing, with no zero-point, thermal or entropy terms and no spin–orbit coupling. They hold for this slab and coverage, and the slab's size wasn't varied for this case."], "doubts": ["Some of these results are doubtful; see the notes after them."], "values": [{"quantity": "segregation energy to an adatom's place", "definition": "The neutral slab's energy with the Te atom there, less that with it in the fifth atomic layer, so it's negative where the shallower site is favoured. There is one Te atom to 166 Å² of the face, so neither state is the dilute bulk's. Where a layer has several such sites, the lowest counts.", "eV": {"r²SCAN+rVV10": -0.5, "HSE06-D3(BJ)": -0.53, "rev-vdW-DF2": -0.2, "RPBE": -0.23, "r²SCAN+rVV10 on a finer k-mesh": -0.48}, "agreement": "The slab's 3 methods with dispersion agree on the sign, and span 0.33 eV, or 66% of r²SCAN+rVV10's value. RPBE, without dispersion, has the same sign as r²SCAN+rVV10."}, {"quantity": "segregation energy to the top atomic layer (a site that bears an adatom)", "definition": "As for the value before, at this site.", "eV": {"r²SCAN+rVV10": -0.75, "HSE06-D3(BJ)": -0.83, "rev-vdW-DF2": -0.39, "RPBE": -0.43, "r²SCAN+rVV10 on a finer k-mesh": -0.72}, "agreement": "The slab's 3 methods with dispersion agree on the sign, and span 0.44 eV, or 59% of r²SCAN+rVV10's value. RPBE, without dispersion, has the same sign as r²SCAN+rVV10."}, {"quantity": "segregation energy to the top atomic layer (a threefold site)", "definition": "As for the value before, at this site.", "eV": {"r²SCAN+rVV10": -0.67, "HSE06-D3(BJ)": -0.66, "rev-vdW-DF2": -0.51, "RPBE": -0.51, "r²SCAN+rVV10 on a finer k-mesh": -0.66}, "agreement": "The slab's 3 methods with dispersion agree on the sign, and span 0.16 eV, or 24% of r²SCAN+rVV10's value. RPBE, without dispersion, has the same sign as r²SCAN+rVV10."}, {"quantity": "segregation energy to the third atomic layer", "definition": "As for the value before, at this site.", "eV": {"r²SCAN+rVV10": -0.14, "HSE06-D3(BJ)": -0.18, "rev-vdW-DF2": 0.03, "RPBE": -0.03, "r²SCAN+rVV10 on a finer k-mesh": -0.12}, "agreement": "The slab's 3 methods with dispersion lie on both sides of zero, and span 0.21 eV, or 150% of r²SCAN+rVV10's value."}], "notes": ["In HSE06-D3(BJ) the total moment of the state “Te in the top atomic layer (a threefold site)” and the state “Te in the fifth atomic layer” doesn't fit the number of electrons, since levels are partly filled over the k-points. A state with a gap may lie lower in that method."], "states": {"about": "All of these are r²SCAN+rVV10's, unless a key names another method. An atom's number is its place in the cell, and a bonded neighbour is any atom within about 1.3 times the sum of the covalent radii, which at a saddle can be a mere contact. Bader's charges are left out where their basins were doubtful, and on a slab with covalent bonds between like atoms, where their signs can mislead. Löwdin's are on another scale, and are too positive by the electrons that their orbitals miss, as their mean shows. Atoms' moments are Hirshfeld's. A slab's gap and edges are those of the whole thin slab at its k-points, surface states and underside included, so they aren't the material's own. Those points omit Γ, so they can overstate even the slab's gap, and serve only to compare states. The dipole is the whole cell's, and is positive where its positive end is on top.", "each": [{"state": "Te in an adatom's place", "formula": "Ga₆₀As₇₁H₁₈Te", "forms_relaxed_by_dft": 1, "bonded_neighbours_Å": {"Te147": "As146 2.61, As145 2.61, As7 3.13"}, "loewdin_charges_e": {"Te147": 0.23, "mean of all atoms": 0.03}, "moments_muB": {"cell": 1.0, "As7": 0.36, "Te147": 0.28}, "gap_eV": {"r²SCAN+rVV10": 0.62, "HSE06-D3(BJ)": 0.95}, "band_edges_from_the_vacuum_eV": {"r²SCAN+rVV10": {"highest_filled": -4.64, "lowest_empty": -4.02}, "HSE06-D3(BJ)": {"highest_filled": -4.81, "lowest_empty": -3.86}}, "dipole_e_Å": -1.41, "positions_Å": "As7 8.06 6.01 22.79; As145 8.80 2.24 25.05; As146 10.96 3.47 25.05; Te147 8.78 4.80 25.58"}, {"state": "Te in the top atomic layer (a site that bears an adatom)", "formula": "Ga₆₀As₇₁H₁₈Te", "forms_relaxed_by_dft": 2, "bonded_neighbours_Å": {"Te7": "Ga18 2.65, Ga19 2.68, Ga21 2.68"}, "loewdin_charges_e": {"Te7": 0.19, "mean of all atoms": 0.03}, "moments_muB": {"cell": 1.0, "As147": 0.54}, "gap_eV": {"r²SCAN+rVV10": 0.78, "HSE06-D3(BJ)": 1.14}, "band_edges_from_the_vacuum_eV": {"r²SCAN+rVV10": {"highest_filled": -4.92, "lowest_empty": -4.14}, "HSE06-D3(BJ)": {"highest_filled": -5.09, "lowest_empty": -3.95}}, "dipole_e_Å": -1.59, "positions_Å": "Te7 8.06 6.01 23.06; Ga18 9.24 3.96 21.87; Ga19 5.57 5.85 22.07; Ga21 9.44 8.09 22.06"}, {"state": "Te in the top atomic layer (a threefold site)", "formula": "Ga₆₀As₇₁H₁₈Te", "forms_relaxed_by_dft": 1, "bonded_neighbours_Å": {"Te5": "Ga15 2.65, Ga19 2.65, Ga17 2.65"}, "loewdin_charges_e": {"Te5": 0.16, "mean of all atoms": 0.03}, "gap_eV": {"r²SCAN+rVV10": 0.0, "HSE06-D3(BJ)": 0.0}, "dipole_e_Å": -1.42, "positions_Å": "Te5 4.60 4.00 23.33; Ga15 5.78 1.97 22.09; Ga17 2.26 4.00 22.08; Ga19 5.78 6.03 22.09"}, {"state": "Te in the third atomic layer", "formula": "Ga₆₀As₇₁H₁₈Te", "forms_relaxed_by_dft": 4, "bonded_neighbours_Å": {"Te31": "Ga43 2.66, Ga41 2.67, Ga45 2.68, Ga19 2.79"}, "loewdin_charges_e": {"Te31": 0.28, "mean of all atoms": 0.03}, "moments_muB": {"cell": 1.0, "As147": 0.22, "As7": 0.13}, "gap_eV": {"r²SCAN+rVV10": 0.31, "HSE06-D3(BJ)": 0.51}, "band_edges_from_the_vacuum_eV": {"r²SCAN+rVV10": {"highest_filled": -4.15, "lowest_empty": -3.84}, "HSE06-D3(BJ)": {"highest_filled": -4.16, "lowest_empty": -3.65}}, "dipole_e_Å": -1.76, "positions_Å": "Ga19 5.76 5.84 22.50; Te31 5.75 5.98 19.71; Ga41 6.97 3.83 18.70; Ga43 3.31 5.94 18.66; Ga45 7.02 8.15 18.78"}, {"state": "Te in the fifth atomic layer", "formula": "Ga₆₀As₇₁H₁₈Te", "forms_relaxed_by_dft": 4, "bonded_neighbours_Å": {"Te57": "Ga67 2.68, Ga71 2.68, Ga69 2.69, Ga45 2.73"}, "loewdin_charges_e": {"Te57": 0.29, "mean of all atoms": 0.03}, "gap_eV": {"r²SCAN+rVV10": 0.0, "HSE06-D3(BJ)": 0.0}, "dipole_e_Å": -1.64, "positions_Å": "Ga45 6.90 7.99 19.14; Te57 6.90 7.99 16.42; Ga67 8.16 5.83 15.46; Ga69 4.40 7.99 15.42; Ga71 8.16 10.16 15.46"}]}, "notes_on_the_results": {"doubts": ["In the state “Te in the top atomic layer (a site that bears an adatom)”, Te7–As147 has opened to 3.24 Å, so the dopant doesn't have all of that site's bonds."]}, "run_times": ["r²SCAN+rVV10 relaxation in our DFT code, with the learned potential PET-MAD choosing the steps, 12 runs (150 atoms): 479 to 3,885 s each on 32 vCPUs (AMD EPYC, Intel Xeon).", "r²SCAN+rVV10 single point in our DFT code, with a search for lower electronic states, 14 runs (150 atoms): 299 to 2,259 s each on 32 vCPUs (AMD EPYC, AMD EPYC 9755, Intel Xeon).", "rev-vdW-DF2 single point in our DFT code, with a search for lower electronic states, 5 runs (150 atoms): 235 to 459 s each on 32 vCPUs (AMD EPYC).", "RPBE single point in our DFT code, with a search for lower electronic states, 5 runs (150 atoms): 215 to 622 s each on 32 vCPUs (AMD EPYC, Intel Xeon).", "HSE06-D3(BJ) single point in our DFT code, with a search for lower electronic states, 5 runs (150 atoms): 59 to 64 s each on one H100.", "r²SCAN+rVV10 single point in our DFT code, with a search for lower electronic states, 3 runs (150 atoms): 622 to 1,029 s each on 60 vCPUs (AMD EPYC).", "a run of our DFT code that needed more memory, 2 runs (150 atoms): 974 to 1,109 s each on 60 vCPUs (AMD EPYC)."]}